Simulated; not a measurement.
{"formula": "EuB6", "space_group": "Pm-3m", "property": "relaxed structure and ground state", "method": {"name": "PBE", "program": "dft", "in_general": "The crystal is relaxed with density functional theory in a plane-wave PAW code, using PBE, a GGA functional, with spin. DFT starts from a learned potential's guess (PET-MAD or PET-OMat) where that lies near the starting structure, and from the starting structure too where the guess goes far. A few collinear magnetic orders are tried wherever a moment survives, and the relaxation keeps the starting symmetry unless such an order lowers it. All this is at 0 K, for perfectly ordered crystals, without zero-point energy, spin–orbit coupling, a Hubbard U or long-range dispersion forces."}, "notes": ["Eu's 4f electrons are in the valence. Functionals often place such levels poorly, and we haven't tested PBE on them."], "caution": "Some of these results are doubtful; see the notes after them.", "values": {"volume_Å3_per_atom": 10.25, "density_g_per_cm3": 5.02, "formation_energy_eV_per_atom": -0.483, "band_gap_eV": 0.0, "magnetic_order": "ferromagnetic", "net_spin_moment_μB_per_formula_unit": 6.83, "largest_atomic_spin_moment_μB": 6.67}, "structure": {"cell": {"a": 4.155}, "sites": [["Eu", "1a", 0, 0, 0], ["B", "6f", 0.2011, 0.5, 0.5]], "relaxed_in": "PBE", "starting_structure": "a measured one from the Crystallography Open Database", "before_relaxation": {"space_group": "Pm-3m", "cell": {"a": 4.19}, "sites": [["Eu", "1a", 0, 0, 0], ["B", "6f", 0.2043, 0.5, 0.5]]}}, "measured": ["Measured at an unlisted temperature: a = 4.190 Å (Tarascon et al., Solid State Communications, 1981; COD 1008905). The relaxed volume is 2.5% smaller. In the measured cell, the relaxed fractional coordinates put every atom within 0.02 Å of its measured place."], "notes_on_the_results": {"notes": ["Relaxed EuB₆: space group Pm-3m, 7 atoms in the primitive cell, 10.25 Å³ per atom, 5.02 g/cm³", "Neighbours: Eu has 24 B at 3.05 Å. B has 5 B (1 at 1.67 and 4 at 1.76 Å) and 4 Eu at 3.05 Å.", "Formation energy: −0.483 eV per atom, from bcc Eu (space group Im-3m, antiferromagnetic in PBE) and α-rhombohedral B (space group R-3m).", "Magnetism: undecided, since the lowest states are too close to rank with confidence. One has opposed spins and no net moment, and the results here are for another, which is ferromagnetic, with a net moment of 6.83 μB per formula unit (μ₀M = 1.109 T). The moments within atomic spheres, whose radii are about 0.4 of each atom's shortest bond and so grow with it, are Eu 6.67 μB.", "This is the lowest state found from four collinear starts. On the structure relaxed from parallel spins, rougher runs with fewer k-points give the states these energies in meV per Eu, by the share of Eu–Eu pairs that are opposed: 2/3 at 4.15 Å, 0.0; parallel, 0; 1/3 at 4.15 Å, +2.1; all at 4.15 Å, +7.3. With the full k-points, and relaxed only where that promised a gain, the best other state lies 3.4 meV per Eu higher.", "Band gap (PBE): none, so it is a metal. The density of states at the Fermi level, averaged over about 0.1 eV, is 0.32 per eV per atom. Its spin polarisation is 86%, in favour of the majority spin."]}, "run_times": {"this_calculation": ["PBE single point, 8 runs (spin-polarised): from 2 s (7 atoms, 128 k-points) to 20 s (14 atoms, 686 k-points) on 4 vCPUs, summing to 53 s.", "PBE relaxation (7 atoms, 9×9×9 k-mesh, spin-polarised, 6 steps): 9 s on 4 vCPUs (AMD EPYC).", "PBE single point with band energies (7 atoms, 1,372 k-points, bands at 118 k-points, spin-polarised): 6 s on 4 vCPUs (AMD EPYC).", "Together these used 4.5 vCPU-minutes."]}}